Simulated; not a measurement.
{"material": "amorphous Hf₀.₈Si₀.₂O₂ on Si₃Ge", "family": "amorphous insulators on silicon, germanium and other cubic channels", "design": {"channel": "Si3Ge", "host": "Hf", "guest": "Si", "share": 0.2, "nitrogen": 0}, "what": "one periodic stack of amorphous Hf₀.₈Si₀.₂O₂ and Si₃Ge(001), with two interfaces", "formula": "Hf32Ge24O96Si72", "method": "A stack is periodic, with two abrupt interfaces on Si₃Ge(001), and has no native oxide, interlayer, hydrogen or fixed charge. The insulator has just enough extra anions to take the electrons of the faces' cut bonds. The channel is an unstrained, ordered cell of eight atoms, and not a random alloy. The insulator was melted and quenched between the faces by the learned potential PET-MAD, with every mass set to 25 u, under restraints that keep the channel whole, its back bonds free of anions, the anions apart and the film unpolarised. Then r²SCAN relaxed it for up to about eight steps at one k-point, with the channel's inner planes held, and lined up the two sides by the potentials at their atoms. The insulator's edges are medians over 6 cells of the glass alone, which PET-MAD quenched and r²SCAN relaxed. They are from PBE0 with 1/ε∞ of exact exchange, in one snapshot of PET-MAD's zero-point and 300 K vibrations. The channel's edges are HSE06's at r²SCAN's lattice, with the valence edge raised as spin–orbit coupling raises r²SCAN's. The code is our DFT code, but for the channel's lattice and spin–orbit shift and the glass's ε∞, which are VASP's.", "check_against_measurements": {"summary": "This method failed its check, against internal photoemission from one group on 12 channels and photoemission from seven groups on silicon. Between channels, a change in the insulator's conduction edge over the channel's valence edge was 0.68 eV off (root mean square), where 0.5 was allowed and predicting no change gives 0.70. A change of insulator was 0.69 eV off for electrons, against 0.64, and 0.87 for holes, against 0.92. Without silica, both were about twice as far off as predicting no change. Against internal photoemission, the conduction edges of insulators other than silica lay 0.5 eV too low on silicon, on average, and 0.5 eV too high on germanium. Barriers for holes were 0.7 eV too high on average, and Al₂O₃'s and HfO₂'s on silicon 0.9 to 2.3 eV too high. Nine of the alloy channels weren't compared, SiGe among them. The channel's gap, which the barrier for electrons subtracts, is unchecked, as are the density, the permittivity and the bonds.", "properties": {}}, "caveats": ["The potential feels no long-range field, and it sets where the ions near the interface end up, and so the interface's dipole. Melting eight pairs again in r²SCAN moved their mean barriers by up to 0.7 eV, and the standard errors leave that out.", "A stack has a gap if r²SCAN gives it over 0.3 eV at its one k-point. The others are averaged in, and the mean is unsound if they are the majority.", "By our own rule, a cell is partly crystallised if its cations' strongest Bragg peak is over half a perfect crystal's. Glassy ones have 0.15 to 0.4 of it, and some lie between.", "The hybrid's gaps of these glasses can miss those of real films by about 2 eV either way. Silica's is 9.9 eV against a measured 8.9 (Afanas'ev and Stesmans, 2000)."], "against_photoemission": "This very pair wasn't compared. In the check's Hf₀.₇Si₀.₃O₂ on Si, the insulator's conduction edge over the channel's valence edge is 0.37 eV below the median of 2 series of measurements (whose values span 0.5 eV), and the barrier for holes is 1.20 eV above the median of 2 series of measurements (whose values span 0.6 eV). In the check's Hf₀.₉Si₀.₁O₂ on Si, the insulator's conduction edge over the channel's valence edge is 0.25 eV below one group's measured value, and the barrier for holes is 0.63 eV above one group's measured value. This design may miss by another amount.", "this_stack": {"electron_barrier_ev": 2.002, "hole_barrier_ev": 3.681, "r2scan_gap_at_one_k_point_ev": 0.775}, "mean_of_all_stacks": {"electron_barrier_ev": 2.032, "hole_barrier_ev": 3.651, "percent_with_a_gap": 100.0}, "partly_crystallised": false, "strongest_bragg_peak_of_the_cations": 0.282, "mean_atom_of_the_channel_faces": {"bonds_to_insulator_anions": 2.062, "bonds_to_insulator_cations": 0.0, "bonds_along_the_face": 0.0, "share_with_under_four_bonds": 0.062}, "largest_force_left_ev_angstrom": 0.532, "quench_ps": 14.1, "structure_from_learned_potential": {"lattice_angstrom": [[10.99, 0.0, 0.0], [0.0, 10.99, 0.0], [0.0, 0.0, 30.787]], "sites_fractional": [["Si", 0.9412, 0.9533, 0.4555], ["Si", 0.2322, 0.2441, 0.4483], ["Si", 0.0213, 0.517, 0.4437], ["Si", 0.233, 0.7125, 0.4559], ["Si", 0.5213, 0.0273, 0.4486], ["Si", 0.7364, 0.2292, 0.4491], ["Si", 0.5512, 0.5422, 0.4489], ["Si", 0.7481, 0.7456, 0.4369], ["Ge", 0.1283, 0.3753, 0.3997], ["Si", 0.369, 0.1243, 0.4053], ["Ge", 0.1182, 0.8683, 0.4134], ["Si", 0.3849, 0.6286, 0.4072], ["Ge", 0.6299, 0.3775, 0.4052], ["Si", 0.8763, 0.117, 0.4056], ["Ge", 0.6148, 0.8786, 0.4013], ["Si", 0.8817, 0.6228, 0.3986], ["Si", 0.9979, 0.2454, 0.3585], ["Ge", 0.2457, 0.9946, 0.3609], ["Si", 0.0052, 0.7529, 0.358], ["Ge", 0.2589, 0.505, 0.3578], ["Si", 0.4965, 0.2511, 0.3597], ["Ge", 0.7497, 0.0022, 0.357], ["Si", 0.4944, 0.7504, 0.3574], ["Ge", 0.7525, 0.4971, 0.3562], ["Si", 0.1236, 0.1264, 0.3124], ["Si", 0.3764, 0.3736, 0.3124], ["Si", 0.1236, 0.6264, 0.3124], ["Si", 0.3764, 0.8736, 0.3124], ["Si", 0.6236, 0.1264, 0.3124], ["Si", 0.8764, 0.3736, 0.3124], ["Si", 0.6236, 0.6264, 0.3124], ["Si", 0.8764, 0.8736, 0.3124], ["Si", 0.9986, 0.0014, 0.2687], ["Si", 0.2514, 0.2486, 0.2687], ["Si", 0.9986, 0.5014, 0.2687], ["Si", 0.2514, 0.7486, 0.2687], ["Si", 0.4986, 0.0014, 0.2687], ["Si", 0.7514, 0.2486, 0.2687], ["Si", 0.4986, 0.5014, 0.2687], ["Si", 0.7514, 0.7486, 0.2687], ["Ge", 0.1236, 0.3736, 0.2241], ["Si", 0.3764, 0.1264, 0.2241], ["Ge", 0.1236, 0.8736, 0.2241], ["Si", 0.3764, 0.6264, 0.2241], ["Ge", 0.6236, 0.3736, 0.2241], ["Si", 0.8764, 0.1264, 0.2241], ["Ge", 0.6236, 0.8736, 0.2241], ["Si", 0.8764, 0.6264, 0.2241], ["Si", 0.9986, 0.2486, 0.1785], ["Ge", 0.2514, 0.0014, 0.1785], ["Si", 0.9986, 0.7486, 0.1785], ["Ge", 0.2514, 0.5014, 0.1785], ["Si", 0.4986, 0.2486, 0.1785], ["Ge", 0.7514, 0.0014, 0.1785], ["Si", 0.4986, 0.7486, 0.1785], ["Ge", 0.7514, 0.5014, 0.1785], ["Si", 0.1236, 0.1264, 0.1339], ["Si", 0.3764, 0.3736, 0.1339], ["Si", 0.1236, 0.6264, 0.1339], ["Si", 0.3764, 0.8736, 0.1339], ["Si", 0.6236, 0.1264, 0.1339], ["Si", 0.8764, 0.3736, 0.1339], ["Si", 0.6236, 0.6264, 0.1339], ["Si", 0.8764, 0.8736, 0.1339], ["Si", 0.9987, 0.0031, 0.0881], ["Si", 0.244, 0.2565, 0.0928], ["Si", 0.9947, 0.5034, 0.0892], ["Si", 0.2502, 0.7512, 0.089], ["Si", 0.5027, 0.9949, 0.0912], ["Si", 0.7551, 0.2493, 0.0899], ["Si", 0.4978, 0.5024, 0.0885], ["Si", 0.7483, 0.7495, 0.0906], ["Ge", 0.1, 0.3553, 0.0458], ["Si", 0.3733, 0.1267, 0.0552], ["Ge", 0.1272, 0.8758, 0.0426], ["Si", 0.3763, 0.6334, 0.043], ["Ge", 0.6269, 0.3704, 0.0454], ["Si", 0.8736, 0.1291, 0.0427], ["Ge", 0.628, 0.8732, 0.0443], ["Si", 0.866, 0.6281, 0.0442], ["Si", 0.9958, 0.2027, 0.9843], ["Ge", 0.247, 0.035, 0.001], ["Si", 0.9748, 0.7699, 0.0032], ["Ge", 0.2345, 0.4956, 0.0087], ["Si", 0.5071, 0.2227, 0.0098], ["Ge", 0.7642, 0.9835, 0.9918], ["Si", 0.5092, 0.7512, 0.9972], ["Ge", 0.7105, 0.526, 0.9936], ["O", 0.5841, 0.6372, 0.9728], ["Hf", 0.9934, 0.2876, 0.5129], ["O", 0.4137, 0.3731, 0.7872], ["O", 0.6624, 0.6571, 0.6053], ["O", 0.3695, 0.262, 0.68], ["O", 0.9011, 0.1997, 0.561], ["Hf", 0.8946, 0.4294, 0.7671], ["Hf", 0.6944, 0.1481, 0.7605], ["O", 0.908, 0.1222, 0.9511], ["O", 0.704, 0.9619, 0.9368], ["O", 0.9723, 0.5973, 0.7389], ["O", 0.3074, 0.5, 0.5425], ["O", 0.0554, 0.945, 0.6713], ["O", 0.5077, 0.4821, 0.4935], ["Hf", 0.208, 0.9887, 0.7758], ["O", 0.2039, 0.5148, 0.9538], ["Hf", 0.5317, 0.5393, 0.6093], ["O", 0.4275, 0.3272, 0.9834], ["O", 0.4947, 0.2364, 0.9047], ["O", 0.2562, 0.8381, 0.8273], ["O", 0.8551, 0.0531, 0.6311], ["Hf", 0.764, 0.8595, 0.8745], ["Hf", 0.8923, 0.9971, 0.5659], ["O", 0.1935, 0.6377, 0.589], ["O", 0.1287, 0.1419, 0.9909], ["O", 0.8632, 0.0384, 0.7605], ["O", 0.4457, 0.7717, 0.6874], ["O", 0.613, 0.4561, 0.8599], ["O", 0.5705, 0.4469, 0.6654], ["O", 0.6047, 0.2229, 0.6232], ["O", 0.3412, 0.1298, 0.5579], ["O", 0.9782, 0.538, 0.8989], ["O", 0.612, 0.1816, 0.8175], ["O", 0.0722, 0.4092, 0.7783], ["Hf", 0.2495, 0.1206, 0.8902], ["O", 0.0955, 0.2531, 0.8707], ["Hf", 0.1489, 0.5589, 0.7345], ["O", 0.1925, 0.1757, 0.7597], ["O", 0.083, 0.3408, 0.5688], ["O", 0.2267, 0.6308, 0.7832], ["Hf", 0.7094, 0.2548, 0.5654], ["O", 0.269, 0.9516, 0.7175], ["Hf", 0.4303, 0.3554, 0.5297], ["O", 0.9352, 0.7866, 0.8918], ["O", 0.1128, 0.2016, 0.4772], ["O", 0.9552, 0.0056, 0.5044], ["O", 0.4171, 0.6864, 0.5812], ["O", 0.3647, 0.3328, 0.5948], ["Hf", 0.8255, 0.663, 0.7072], ["O", 0.8395, 0.8419, 0.4629], ["O", 0.2499, 0.3976, 0.7296], ["O", 0.8616, 0.6895, 0.6471], ["O", 0.4759, 0.9907, 0.4983], ["O", 0.5961, 0.2928, 0.7305], ["Hf", 0.9903, 0.2401, 0.6188], ["O", 0.1063, 0.0136, 0.9104], ["O", 0.0338, 0.8916, 0.7914], ["Hf", 0.1247, 0.4047, 0.9092], ["Hf", 0.5082, 0.3016, 0.8403], ["Hf", 0.4432, 0.8815, 0.829], ["O", 0.1224, 0.3596, 0.6504], ["O", 0.1611, 0.0524, 0.8353], ["Hf", 0.2326, 0.3313, 0.8002], ["O", 0.2685, 0.2898, 0.9243], ["O", 0.7897, 0.2715, 0.4974], ["Si", 0.4688, 0.0732, 0.5417], ["Hf", 0.7998, 0.4686, 0.8759], ["O", 0.4777, 0.7886, 0.769], ["Hf", 0.6573, 0.0376, 0.6333], ["Hf", 0.9068, 0.0256, 0.6929], ["Si", 0.3008, 0.6478, 0.5508], ["O", 0.0089, 0.1815, 0.6847], ["O", 0.7198, 0.0672, 0.5677], ["Hf", 0.2666, 0.6477, 0.8436], ["O", 0.8024, 0.4636, 0.708], ["Si", 0.8891, 0.8971, 0.7755], ["O", 0.4388, 0.6912, 0.8617], ["Hf", 0.2233, 0.4468, 0.6034], ["Si", 0.5088, 0.694, 0.7291], ["Si", 0.0164, 0.6773, 0.9113], ["Si", 0.4094, 0.3322, 0.9314], ["Hf", 0.4464, 0.3951, 0.7186], ["O", 0.7415, 0.1402, 0.6912], ["O", 0.3309, 0.231, 0.8423], ["O", 0.5893, 0.9142, 0.8684], ["O", 0.1242, 0.6126, 0.4615], ["O", 0.8301, 0.2692, 0.7691], ["O", 0.6556, 0.6469, 0.4614], ["O", 0.8366, 0.8288, 0.5776], ["O", 0.012, 0.3217, 0.9521], ["O", 0.3897, 0.0067, 0.7856], ["O", 0.0607, 0.0521, 0.595], ["O", 0.3557, 0.5345, 0.6407], ["Hf", 0.5117, 0.0013, 0.9286], ["O", 0.5654, 0.1166, 0.9798], ["O", 0.609, 0.9943, 0.7479], ["O", 0.492, 0.0447, 0.6688], ["O", 0.4375, 0.5694, 0.7332], ["O", 0.9711, 0.4479, 0.4869], ["O", 0.4309, 0.4688, 0.9153], ["O", 0.3277, 0.3026, 0.4819], ["O", 0.2182, 0.4694, 0.8531], ["O", 0.2812, 0.7273, 0.5071], ["O", 0.5942, 0.4134, 0.569], ["O", 0.332, 0.0552, 0.9517], ["Si", 0.1463, 0.9871, 0.6329], ["O", 0.2286, 0.1101, 0.6466], ["O", 0.3868, 0.0, 0.8774], ["Hf", 0.7091, 0.3281, 0.6764], ["O", 0.8812, 0.8689, 0.9848], ["Hf", 0.3, 0.7216, 0.6433], ["O", 0.837, 0.2969, 0.8755], ["O", 0.5074, 0.0164, 0.589], ["O", 0.8265, 0.3229, 0.6233], ["O", 0.2384, 0.8802, 0.6201], ["O", 0.4706, 0.8418, 0.9578], ["Hf", 0.9446, 0.1594, 0.8897], ["Hf", 0.1911, 0.2374, 0.697], ["Hf", 0.4523, 0.9454, 0.722], ["O", 0.9014, 0.001, 0.8625], ["O", 0.8772, 0.8383, 0.7264], ["O", 0.711, 0.685, 0.8851], ["O", 0.6336, 0.1227, 0.4563], ["O", 0.1816, 0.6633, 0.6846], ["O", 0.7202, 0.4873, 0.9378], ["O", 0.7985, 0.8395, 0.8107], ["O", 0.0319, 0.692, 0.9629], ["Hf", 0.0739, 0.9035, 0.8611], ["O", 0.8336, 0.5177, 0.8165], ["O", 0.6977, 0.8645, 0.6462], ["Si", 0.7634, 0.76, 0.6164], ["Hf", 0.4027, 0.1586, 0.623], ["Hf", 0.5596, 0.594, 0.9009], ["O", 0.5475, 0.2032, 0.5331], ["O", 0.1421, 0.7178, 0.886], ["O", 0.6525, 0.6777, 0.7231]]}, "structure_after_r2scan": {"lattice_angstrom": [[10.99, 0.0, 0.0], [0.0, 10.99, 0.0], [0.0, 0.0, 30.787]], "sites_fractional": [["Si", 0.9425, 0.9598, 0.4519], ["Si", 0.2425, 0.2437, 0.4461], ["Si", 0.0233, 0.5095, 0.4429], ["Si", 0.2324, 0.7081, 0.4552], ["Si", 0.5255, 0.0263, 0.4451], ["Si", 0.7386, 0.2292, 0.4477], ["Si", 0.5536, 0.545, 0.4485], ["Si", 0.7529, 0.7469, 0.4359], ["Ge", 0.1325, 0.3733, 0.3987], ["Si", 0.3719, 0.1218, 0.4034], ["Ge", 0.1197, 0.8676, 0.414], ["Si", 0.3866, 0.6296, 0.4074], ["Ge", 0.6303, 0.379, 0.4055], ["Si", 0.8777, 0.1202, 0.4036], ["Ge", 0.6185, 0.8767, 0.3997], ["Si", 0.8843, 0.62, 0.3991], ["Si", 0.0, 0.2464, 0.3573], ["Ge", 0.2454, 0.9934, 0.3601], ["Si", 0.0056, 0.7515, 0.3581], ["Ge", 0.2605, 0.5069, 0.3572], ["Si", 0.4979, 0.252, 0.3592], ["Ge", 0.7507, 0.0035, 0.3558], ["Si", 0.4948, 0.7501, 0.3566], ["Ge", 0.7531, 0.4981, 0.3559], ["Si", 0.1236, 0.1264, 0.3124], ["Si", 0.3764, 0.3736, 0.3124], ["Si", 0.1236, 0.6264, 0.3124], ["Si", 0.3764, 0.8736, 0.3124], ["Si", 0.6236, 0.1264, 0.3124], ["Si", 0.8764, 0.3736, 0.3124], ["Si", 0.6236, 0.6264, 0.3124], ["Si", 0.8764, 0.8736, 0.3124], ["Si", 0.9986, 0.0014, 0.2687], ["Si", 0.2514, 0.2486, 0.2687], ["Si", 0.9986, 0.5014, 0.2687], ["Si", 0.2514, 0.7486, 0.2687], ["Si", 0.4986, 0.0014, 0.2687], ["Si", 0.7514, 0.2486, 0.2687], ["Si", 0.4986, 0.5014, 0.2687], ["Si", 0.7514, 0.7486, 0.2687], ["Ge", 0.1236, 0.3736, 0.2241], ["Si", 0.3764, 0.1264, 0.2241], ["Ge", 0.1236, 0.8736, 0.2241], ["Si", 0.3764, 0.6264, 0.2241], ["Ge", 0.6236, 0.3736, 0.2241], ["Si", 0.8764, 0.1264, 0.2241], ["Ge", 0.6236, 0.8736, 0.2241], ["Si", 0.8764, 0.6264, 0.2241], ["Si", 0.9986, 0.2486, 0.1785], ["Ge", 0.2514, 0.0014, 0.1785], ["Si", 0.9986, 0.7486, 0.1785], ["Ge", 0.2514, 0.5014, 0.1785], ["Si", 0.4986, 0.2486, 0.1785], ["Ge", 0.7514, 0.0014, 0.1785], ["Si", 0.4986, 0.7486, 0.1785], ["Ge", 0.7514, 0.5014, 0.1785], ["Si", 0.1236, 0.1264, 0.1339], ["Si", 0.3764, 0.3736, 0.1339], ["Si", 0.1236, 0.6264, 0.1339], ["Si", 0.3764, 0.8736, 0.1339], ["Si", 0.6236, 0.1264, 0.1339], ["Si", 0.8764, 0.3736, 0.1339], ["Si", 0.6236, 0.6264, 0.1339], ["Si", 0.8764, 0.8736, 0.1339], ["Si", 0.0012, 0.9998, 0.0886], ["Si", 0.2438, 0.2557, 0.0922], ["Si", 0.9957, 0.501, 0.089], ["Si", 0.2504, 0.75, 0.0889], ["Si", 0.5027, 0.9946, 0.0906], ["Si", 0.755, 0.2493, 0.0905], ["Si", 0.4988, 0.5001, 0.0882], ["Si", 0.7462, 0.7509, 0.0901], ["Ge", 0.0962, 0.3504, 0.0442], ["Si", 0.3724, 0.1257, 0.0542], ["Ge", 0.1262, 0.871, 0.0412], ["Si", 0.3757, 0.6309, 0.0425], ["Ge", 0.6263, 0.3657, 0.0445], ["Si", 0.8725, 0.1243, 0.0451], ["Ge", 0.6279, 0.8748, 0.0418], ["Si", 0.8641, 0.6252, 0.0449], ["Si", 0.9924, 0.1942, 0.9875], ["Ge", 0.2458, 0.0314, 0.0013], ["Si", 0.971, 0.7639, 0.0029], ["Ge", 0.2314, 0.4917, 0.0096], ["Si", 0.5059, 0.219, 0.0079], ["Ge", 0.7738, 0.9843, 0.9894], ["Si", 0.5103, 0.7447, 0.9975], ["Ge", 0.7122, 0.5204, 0.9943], ["O", 0.5886, 0.6312, 0.9735], ["Hf", 0.9997, 0.2746, 0.5118], ["O", 0.4175, 0.3685, 0.7854], ["O", 0.6604, 0.671, 0.6108], ["O", 0.3683, 0.2472, 0.677], ["O", 0.9025, 0.1984, 0.561], ["Hf", 0.8951, 0.4288, 0.7642], ["Hf", 0.6933, 0.1376, 0.7584], ["O", 0.9012, 0.1038, 0.9551], ["O", 0.7044, 0.9572, 0.9347], ["O", 0.9741, 0.5925, 0.7391], ["O", 0.3034, 0.4878, 0.5407], ["O", 0.0503, 0.9286, 0.6644], ["O", 0.5119, 0.4887, 0.4942], ["Hf", 0.1961, 0.9974, 0.7756], ["O", 0.1964, 0.5016, 0.9544], ["Hf", 0.5419, 0.536, 0.6109], ["O", 0.4304, 0.3264, 0.9814], ["O", 0.4912, 0.2371, 0.9026], ["O", 0.2513, 0.8193, 0.8305], ["O", 0.8684, 0.0656, 0.6261], ["Hf", 0.7631, 0.8537, 0.8745], ["Hf", 0.8932, 0.9945, 0.5617], ["O", 0.1964, 0.6238, 0.5893], ["O", 0.128, 0.1346, 0.9872], ["O", 0.8598, 0.0344, 0.7588], ["O", 0.4392, 0.7706, 0.6874], ["O", 0.6118, 0.4482, 0.8609], ["O", 0.5811, 0.4366, 0.6649], ["O", 0.6138, 0.2167, 0.6222], ["O", 0.3431, 0.122, 0.5532], ["O", 0.9722, 0.5255, 0.8989], ["O", 0.6207, 0.1844, 0.8155], ["O", 0.0701, 0.4019, 0.7758], ["Hf", 0.2509, 0.1136, 0.8907], ["O", 0.0928, 0.2364, 0.8734], ["Hf", 0.1515, 0.5469, 0.7349], ["O", 0.1817, 0.1789, 0.7636], ["O", 0.0884, 0.3298, 0.568], ["O", 0.2363, 0.6061, 0.7847], ["Hf", 0.713, 0.2518, 0.5652], ["O", 0.2611, 0.0056, 0.7135], ["Hf", 0.4359, 0.3558, 0.5277], ["O", 0.9335, 0.7734, 0.8899], ["O", 0.1276, 0.1989, 0.4765], ["O", 0.9498, 0.0238, 0.4999], ["O", 0.4195, 0.671, 0.5798], ["O", 0.3664, 0.3208, 0.5924], ["Hf", 0.8284, 0.6619, 0.7053], ["O", 0.8427, 0.8472, 0.4613], ["O", 0.2515, 0.3862, 0.7276], ["O", 0.8733, 0.6814, 0.6452], ["O", 0.483, 0.9878, 0.495], ["O", 0.5861, 0.2747, 0.7272], ["Hf", 0.9892, 0.2305, 0.6202], ["O", 0.1081, 0.0009, 0.9105], ["O", 0.0337, 0.8911, 0.7914], ["Hf", 0.1188, 0.3919, 0.91], ["Hf", 0.5082, 0.2973, 0.8389], ["Hf", 0.4371, 0.8679, 0.8297], ["O", 0.1285, 0.3414, 0.6508], ["O", 0.167, 0.0406, 0.8364], ["Hf", 0.2363, 0.333, 0.7993], ["O", 0.2674, 0.2835, 0.9239], ["O", 0.79, 0.268, 0.4964], ["Si", 0.4735, 0.0703, 0.5383], ["Hf", 0.7973, 0.4506, 0.8768], ["O", 0.4754, 0.7845, 0.7677], ["Hf", 0.6563, 0.037, 0.631], ["Hf", 0.8994, 0.0053, 0.6874], ["Si", 0.3012, 0.6347, 0.5499], ["O", 0.0128, 0.1603, 0.6848], ["O", 0.7201, 0.0637, 0.566], ["Hf", 0.2672, 0.6341, 0.8461], ["O", 0.7991, 0.4752, 0.7071], ["Si", 0.8897, 0.8953, 0.7754], ["O", 0.4398, 0.6826, 0.861], ["Hf", 0.2245, 0.4297, 0.6029], ["Si", 0.5109, 0.6926, 0.728], ["Si", 0.0114, 0.6645, 0.9115], ["Si", 0.4065, 0.332, 0.9299], ["Hf", 0.4457, 0.3871, 0.7144], ["O", 0.7384, 0.1202, 0.6883], ["O", 0.3296, 0.2262, 0.8407], ["O", 0.5877, 0.9037, 0.8663], ["O", 0.1243, 0.6075, 0.4603], ["O", 0.8193, 0.2744, 0.7476], ["O", 0.6579, 0.6505, 0.4603], ["O", 0.8364, 0.8263, 0.5754], ["O", 0.9992, 0.303, 0.95], ["O", 0.3753, 0.9879, 0.7845], ["O", 0.0655, 0.0182, 0.5855], ["O", 0.3647, 0.5209, 0.641], ["Hf", 0.5117, 0.9901, 0.9284], ["O", 0.5629, 0.1136, 0.977], ["O", 0.5933, 0.9961, 0.7454], ["O", 0.4893, 0.0307, 0.6644], ["O", 0.45, 0.5621, 0.7304], ["O", 0.9774, 0.4351, 0.4857], ["O", 0.4232, 0.4695, 0.9131], ["O", 0.3447, 0.3031, 0.4773], ["O", 0.2092, 0.4566, 0.8537], ["O", 0.2805, 0.7178, 0.5069], ["O", 0.6008, 0.4136, 0.5691], ["O", 0.3311, 0.0424, 0.9511], ["Si", 0.1449, 0.9706, 0.6269], ["O", 0.2188, 0.1022, 0.6375], ["O", 0.3891, 0.9945, 0.8761], ["Hf", 0.7213, 0.3204, 0.6817], ["O", 0.8805, 0.8615, 0.9815], ["Hf", 0.3022, 0.7067, 0.6422], ["O", 0.8343, 0.2797, 0.8754], ["O", 0.5091, 0.0118, 0.5858], ["O", 0.8345, 0.3208, 0.6272], ["O", 0.2481, 0.8686, 0.6202], ["O", 0.4718, 0.8271, 0.9553], ["Hf", 0.9434, 0.1464, 0.8941], ["Hf", 0.195, 0.2089, 0.6971], ["Hf", 0.4401, 0.9452, 0.7203], ["O", 0.9039, 0.9916, 0.8637], ["O", 0.8856, 0.833, 0.7267], ["O", 0.709, 0.6792, 0.8838], ["O", 0.6365, 0.122, 0.4536], ["O", 0.1875, 0.6522, 0.685], ["O", 0.7196, 0.4794, 0.938], ["O", 0.7979, 0.8371, 0.8098], ["O", 0.0243, 0.6812, 0.9629], ["Hf", 0.0769, 0.8904, 0.8622], ["O", 0.8293, 0.4952, 0.8164], ["O", 0.7397, 0.8762, 0.6509], ["Si", 0.7761, 0.762, 0.6175], ["Hf", 0.395, 0.1456, 0.6193], ["Hf", 0.5619, 0.5891, 0.902], ["O", 0.5515, 0.2017, 0.5319], ["O", 0.1394, 0.7012, 0.8875], ["O", 0.6547, 0.6885, 0.7192]]}, "definitions": "The barrier for holes is the channel's valence edge less the insulator's, and that for electrons is the insulator's conduction edge less the channel's. By our own rule, the glass's valence edge passes over one filled level for every 20 anions, which in oxides usually puts it 0.2 to 0.7 eV under the highest, and with nitrogen can put it further. Its conduction edge passes over up to as many empty levels that are spread over fewer than ten atoms.", "run_times": ["r²SCAN and HSE06 on the channel's crystal in our DFT code (8 atoms): 120 s on 16 vCPUs (Intel Xeon).", "melt, quench and vibrations of the glass with PET-MAD, 6 runs (105 atoms): 2,193 to 2,435 s each on 4 vCPUs (AMD EPYC).", "r²SCAN relaxation of the glass in our DFT code, 6 runs (105 atoms): 224 to 977 s each on 16 vCPUs (AMD EPYC, Intel Xeon).", "levels of the glass in our DFT code, once with HSE06 and twice with dielectric-dependent PBE0, 6 runs (105 atoms): 405 to 776 s each on 16 vCPUs (AMD EPYC, Intel Xeon).", "melt and quench of the insulator on the channel with PET-MAD, 10 runs (224 atoms): 981 to 1,830 s each on 16 vCPUs (AMD EPYC).", "r²SCAN relaxation of the stack in our DFT code, 10 runs (224 atoms): 171 to 365 s each on 16 vCPUs (AMD EPYC, Intel Xeon)."]}